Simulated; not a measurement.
{"formula": "MnSc2S4", "space_group": "Fd-3m", "property": "Bader charges", "method": {"name": "r²SCAN, with Bader's analysis of the density", "program": "our DFT code", "known_error": "In our tests on over 100 crystals, our DFT code's and VASP's mean charges of an element differed by 0.01 e in the median, and by about 0.3 e at most, in perchlorates, where our DFT code's match a calculation with all the electrons."}, "notes": ["A Bader charge is not an oxidation state: in a salt it's usually smaller, and in an alloy it also counts how the atoms share the space.", "Our own script averages the atoms' charges, and gives any maximum of the density on a bond between two like atoms of a non-metal or metalloid to those atoms.", "The remaining notes are on the crystal's structure and ground state.", "r²SCAN can choose the wrong magnetic order, or give one to a crystal that really has none."], "caution": "The crystal's structure or ground state is in some doubt; see the notes after the results.", "values": {"mean_charges_e": {"Mn": 1.28, "Sc": 1.89, "S": -1.27}, "mean_basin_volumes_Å3": {"Mn": 14.4, "Sc": 10.1, "S": 28.6}}, "structure": {"origin_choice": 2, "cell": {"a": 10.605}, "sites": [["Mn", "8a", 0.125, 0.125, 0.125], ["Sc", "16d", 0.5, 0.5, 0.5], ["S", "32e", 0.2566, 0.2566, 0.2566]], "relaxed_in": "r²SCAN", "starting_structure": "a measured one from the Crystallography Open Database"}, "ground_state": {"method": "r²SCAN", "program": "our DFT code", "energy_above_hull_meV_per_atom": 0, "magnetic_order": "antiferromagnetic"}, "notes_on_the_results": {"notes": ["The remaining notes are on the crystal's structure and ground state.", "Without a U, the gap in r²SCAN of a compound with moments on an open d shell can be several times too narrow."]}, "run_times": {"this_property": ["Our DFT code, r²SCAN single point with Bader charges (28 atoms, 64 k-points, spin-polarised): 23 s on 16 vCPUs (AMD EPYC)."]}}